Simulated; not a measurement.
{"formula": "LuAlO3", "space_group": "P6_3/mmc", "property": "Bader charges", "method": {"name": "r²SCAN, with Bader's analysis of the density", "program": "our DFT code", "known_error": "In our tests on over 100 crystals, our DFT code's and VASP's mean charges of an element differed by 0.01 e in the median, and by about 0.3 e at most, in perchlorates, where our DFT code's match a calculation with all the electrons."}, "notes": ["Sites are numbered by element in the order of the structure's list, and are given only where an element's atoms differ by 0.05 e or more.", "A Bader charge is not an oxidation state: in a salt it's usually smaller, and in an alloy it also counts how the atoms share the space.", "Our own script averages the atoms' charges, and gives any maximum of the density on a bond between two like atoms of a non-metal or metalloid to those atoms.", "The remaining notes are on the crystal's structure and ground state.", "The gap in r²SCAN is typically 20 to 30% too narrow, by our tests."], "caution": "The crystal's structure or ground state is in some doubt; see the notes after the results.", "structure": {"cell": {"a": 3.369, "c": 11.483}, "sites": [["Lu", "2a", 0, 0, 0], ["Al", "2c", "1/3", "2/3", 0.25], ["O", "2b", 0, 0, 0.25], ["O", "4f", "1/3", "2/3", 0.0913]], "relaxed_in": "r²SCAN", "starting_structure": "a calculated one from the Alexandria database"}, "values": {"mean_charges_e": {"Lu": 2.21, "Al": 2.57, "O": -1.59}, "charges_of_unlike_sites_e": {"O1": -1.7, "O2": -1.54}, "mean_basin_volumes_Å3": {"Lu": 11.2, "Al": 3.7, "O": 13.9}}, "ground_state": {"method": "r²SCAN", "program": "our DFT code", "energy_above_hull_meV_per_atom": 83, "magnetic_order": "none"}, "notes_on_the_results": {"notes": ["The remaining notes are on the crystal's structure and ground state.", "Another structure of this formula, one from the Materials Project in space group Pnma, lies 75 meV per atom below the crystal."]}, "run_times": {"this_property": ["Our DFT code, r²SCAN single point with Bader charges (10 atoms, 484 k-points): 11 s on 4 vCPUs (AMD EPYC)."]}}